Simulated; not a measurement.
{"formula": "SrMg2Ga", "space_group": "P4/nmm", "property": "relaxed structure and formation energy", "method": {"name": "r²SCAN", "program": "dft", "known_error": "On alloys and other crystals with few anions or none in our tests, it missed measured formation enthalpies by 0.05 eV per atom and volumes by 1.5% on average. Its competing phases and elements may have used any of our builds. Put on one zero, their energies agreed within 0.13 meV per atom in nine of ten, but about one magnetic run in fifty ended in another state."}, "notes": ["A learned potential took the relaxation's first steps, and DFT finished it. No distortion of lower symmetry was looked for, except any that an order of spins or orbitals brings, so the crystal may be unstable against one.", "The hull is built from a list of measured and predicted phases of these elements, in the same method. Most of those were relaxed by a learned potential and then loosely by DFT, which in a few left the potential's cell as it was.", "The states at the Fermi level are averaged over about 0.1 eV.", "A label such as Mg1 counts that element's sites, in the structure's order.", "The formation energy is relative to fcc Sr (ferromagnetic in r²SCAN, unlike the real metal; the moments lower that metal by about 8 meV per Sr atom), hcp Mg and α-Ga."], "values": {"formation_energy_eV_per_atom": -0.239, "energy_above_hull_meV_per_atom": 52, "cohesive_energy_eV_per_atom": 2.25, "band_gap_eV": 0.0, "states_at_fermi_level_per_eV_per_atom": 0.46, "unenhanced_sommerfeld_coefficient_mJ_per_K2_per_mol_of_atoms": 1.1, "density_g_per_cm3": 3.14, "volume_Å3_per_atom": 27.25, "magnetic_order": "none", "dimensions_of_bonding": 3, "is_polar": false, "nearest_neighbours_Å": {"Mg–Ga": 2.84, "Sr–Ga": 3.31}, "neighbours": {"Sr": "4 Ga at 3.31 Å and 9 Mg (1 at 3.55, 4 at 3.58 and 4 at 3.67 Å)", "Mg1": "4 Ga at 2.84 Å, 4 Mg at 3.14 Å and 4 Sr at 3.58 Å [cuboctahedron]", "Mg2": "1 Ga at 2.93 Å, 4 Mg at 3.55 Å and 5 Sr (1 at 3.55 and 4 at 3.67 Å)", "Ga": "5 Mg (4 at 2.84 and 1 at 2.93 Å) and 4 Sr at 3.31 Å"}, "lowest_mixture_of_other_formulas": [{"formula": "SrMgGa", "space_group": "P4/nmm", "share_of_atoms": 0.574, "formation_energy_eV_per_atom": -0.382, "structure_is_from": "Alexandria"}, {"formula": "Sr2Mg17", "space_group": "P6_3/mmc", "share_of_atoms": 0.279, "formation_energy_eV_per_atom": -0.053, "structure_is_from": "the Materials Project"}, {"formula": "SrMg2Ga2", "space_group": "I4/mmm", "share_of_atoms": 0.147, "formation_energy_eV_per_atom": -0.39, "structure_is_from": "OQMD"}], "energy_above_that_mixture_meV_per_atom": 52}, "structure": {"origin_choice": 2, "cell": {"a": 4.441, "c": 11.054}, "sites": [["Sr", "2c", 0.25, 0.25, 0.2536], ["Mg", "2a", 0.75, 0.25, 0], ["Mg", "2c", 0.25, 0.25, 0.5752], ["Ga", "2c", 0.25, 0.25, 0.8403]], "relaxed_in": "r²SCAN", "before_relaxation": {"source": "a calculated one from the Alexandria database", "space_group": "P4/nmm", "origin_choice": 2, "cell": {"a": 4.415, "c": 11.273}, "sites": [["Sr", "2c", 0.25, 0.25, 0.2575], ["Mg", "2a", 0.75, 0.25, 0], ["Mg", "2c", 0.25, 0.25, 0.5691], ["Ga", "2c", 0.25, 0.25, 0.8378]]}}, "notes_on_the_results": {"notes": ["Another structure of this formula, one from Alexandria in space group Cmcm, lies 45 meV per atom below the crystal. That structure has a formation energy of −0.284 eV per atom and 26.4 Å³ per atom, and is listed with 8 atoms in its primitive cell. On its own mesh of k-points, that structure's gap is zero in r²SCAN.", "No lower state came from starting with parallel or opposed spins. The first, coarse run had moments, which died in the relaxation."]}, "run_times": {"relaxation_and_ground_state": ["The learned potential PET-MAD, first guess at the structure, which DFT may not use (8 atoms): 11 s on 4 vCPUs (AMD EPYC).", "r²SCAN single point, 8 runs: from 12 s (8 atoms, 144 k-points, light settings) to 36 s (16 atoms, 72 k-points, spin-polarised, light settings) on 4 vCPUs (Intel Xeon), summing to 3.5 min.", "r²SCAN single point, 2 runs (16 atoms, 72 k-points, spin-polarised, light settings): 7 to 21 s each on 16 vCPUs.", "r²SCAN relaxation, 2 runs (8 atoms, 5 steps): 11 s (384 k-points) and 22 s (196 k-points, spin-polarised) on 16 vCPUs (Intel Xeon).", "r²SCAN single point with band energies (8 atoms, 196 k-points, bands at 121 k-points): 8 s on 16 vCPUs (Intel Xeon).", "Together these used 33 vCPU-minutes."]}}